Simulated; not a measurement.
{"what": "The passage of one Rh atom through monolayer 1T-PtS₂ with one S vacancy in the upper face.", "series": ["Metals through monolayer 1T-PtS₂ with one S vacancy in the upper face (the metal changes)", "Rh through openings in monolayer 1T-PtS₂ (the opening changes)", "Rh through sheets with one chalcogen vacancy in the upper face (the sheet changes)"], "method": "Plane-wave PAW DFT in our DFT code, with a smooth cutoff about 570 eV, Gaussian smearing of 0.01 eV, a dipole correction and a search for lower electronic states at each minimum and top. Structures, and every value that names no other method, are from r²SCAN+rVV10 on Γ alone, at its own lattice constant. The values of HSE06+rVV10, rev-vdW-DF2, RPBE are single points at those structures, and not their own minima or saddles. HSE06's rVV10 has our DFT code's own fitted damping. RPBE has no dispersion. Each value under energies includes the change that r²SCAN+rVV10 gave on a Γ-centred 3×3 k-mesh. The periodic cell is neutral, with one guest, and the sheet free-standing, with no substrate, metal film or field. Energies are static, with no zero-point or thermal terms, and with collinear spin and no spin–orbit coupling.", "search": "The learned potential PET-MAD-S 1.6 proposed the structures: it dropped the atom on up to ten spots of each face (or of one, where they're alike) and put it at 16 random places in the sheet, all within 2.6 Å of the defect's middle, and relaxed 6 ways through, of which 2 had their minima relaxed in DFT. The minima and tops given here were then relaxed in r²SCAN+rVV10, with every atom free and the cell fixed, the tops by a climbing elastic band. The atom was also dropped into the widest channel in r²SCAN+rVV10 itself. The path is the lowest over all those hops, which may be joined through copies by symmetry. Hops that looked far lower than the highest weren't climbed. No path was tried on which the atom stays behind in place of one of the sheet's, so a lower route may exist.", "lab_check": "The barriers are unchecked, as we found no measured one for a metal's passage through a known opening. Against related measurements, mostly on supported sheets or bulk crystals, r²SCAN+rVV10 missed two of our marks. Taking a top under the free atom's energy plus 0.3 eV as passable, it gave 4 of 5 reported outcomes (3 of them inferred with DFT's help), but not the only one that was blocked, Au at bilayer silica. For K on graphene it gave a binding 46% (0.46 eV) stronger, and a height just over 7% lower, than those on graphite, against marks of 25% and 7%. It met our marks on 6 bond lengths in graphene's holes (1.2% off on average; 4 are EXAFS fits of N-doped carbon powders) and on adatoms' sites and magnetism (5 of 6 right, but not Co's site).", "known_errors": "The search can miss a lower path or minimum. A second one, with other random starts and twice the effort, moved 5 of 58 random cases' barriers by over 0.1 eV: one down by 0.4 eV (53%), and four up by 8 to 14%. Another learned potential led DFT to a barrier over 0.1 eV lower in 2 of 27 (by 4 to 5%), and to such a deeper minimum in 1 of 28 (by 7% of its binding). Cells about twice as large moved 10 barriers by 0.05 eV on average (1.5% of their mean, but 45% of the smallest), and their binding energies by up to 7%, though the cases that depend most on the k-mesh weren't among them. In 4 cases VASP, on the same structures, differed by up to 0.02 eV in the barrier (at most 8%) and up to 0.13 eV in the binding energy (29% of that one).", "definitions": "A minimum counts if the guest has pulled none of the sheet's atoms from its place and lies within 3.4 Å of the defect's axis, or else only where no other was found. A landing is the lowest such one that an atom dropped from that side relaxed into, which can lie within the sheet, or at which the proposed paths stopped at over 1.8 Å from the middle on that side, if the way from there has the same top. A barrier is the path's top over that landing, so it leaves out the energy to get away again afterwards. The binding energy is the free atom's and the empty sheet's, less that of the deepest minimum that counts, which needn't lie on the path. A height is over the sheet's middle plane, as that lies about the atom. The solid metal is fcc Rh.", "empty_sheet": {"cell": "Pt16S31", "unstrained_lattice_constant_A": 3.524, "faces_are_alike": false, "widest_straight_channel_radius_to_the_nuclei_A": 1.98, "cell_moment_muB": {"r²SCAN+rVV10": 0.0, "HSE06+rVV10": 0.0, "rev-vdW-DF2": 0.0, "RPBE": 0.0}, "highest_filled_and_lowest_empty_level_from_the_upper_vacuum_eV": {"r²SCAN+rVV10": [-6.29, -5.02], "HSE06+rVV10": [-6.51, -4.86]}, "about": "This is the lowest form that was found from starts near the plain cut. One whose atoms have hopped to other sites could be lower.", "largest_move_as_the_opening_relaxed_A": 0.09}, "free_atom_moment_muB": {"r²SCAN+rVV10": 3.0, "HSE06+rVV10": 3.0, "rev-vdW-DF2": 3.0, "RPBE": 3.0}, "energies": {"barrier_from_above_eV": {"r²SCAN+rVV10": 2.74, "HSE06+rVV10": 3.12, "rev-vdW-DF2": 2.38, "RPBE": 2.47}, "barrier_from_below_eV": {"r²SCAN+rVV10": 1.69, "HSE06+rVV10": 1.93, "rev-vdW-DF2": 1.66, "RPBE": 1.91}, "binding_energy_eV": {"r²SCAN+rVV10": 4.82, "HSE06+rVV10": 4.56, "rev-vdW-DF2": 4.77, "RPBE": 3.69}, "top_over_the_free_atom_eV": {"r²SCAN+rVV10": -2.08, "HSE06+rVV10": -1.45, "rev-vdW-DF2": -2.4, "RPBE": -1.22}, "deepest_minimum_over_the_solid_metal_eV": {"r²SCAN+rVV10": 0.97}, "top_over_the_solid_metal_eV": {"r²SCAN+rVV10": 3.71}, "deepest_minimum_over_an_adatom_on_the_perfect_sheet_eV": {"r²SCAN+rVV10": -1.81, "HSE06+rVV10": -2.06, "rev-vdW-DF2": -1.4, "RPBE": -1.2}, "top_over_an_adatom_on_the_perfect_sheet_eV": {"r²SCAN+rVV10": 0.92, "HSE06+rVV10": 1.05, "rev-vdW-DF2": 0.98, "RPBE": 1.27}}, "agreement": {"barrier_from_above": "The 4 functionals span 0.74 eV (27% of r²SCAN+rVV10's value), and agree on the sign.", "binding_energy": "The 4 functionals span 1.13 eV (23% of r²SCAN+rVV10's value), and agree on the sign.", "top_over_the_free_atom": "The 4 functionals span 1.18 eV (57% of r²SCAN+rVV10's value), and agree on the sign."}, "rates": {"about": "log₁₀ of the passages a second of an atom at the upper landing, by Arrhenius's law with an assumed, and not calculated, attempt frequency of 10¹³ per second. It leaves out getting away on the far side, and the atom's leaving by easier ways.", "at_100_C": {"r²SCAN+rVV10": -24.0, "HSE06+rVV10": -29.1, "rev-vdW-DF2": -19.1, "RPBE": -20.4, "spread_in_decades": 10.0}, "at_400_C": {"r²SCAN+rVV10": -7.5, "HSE06+rVV10": -10.4, "rev-vdW-DF2": -4.8, "RPBE": -5.5, "spread_in_decades": 5.5}}, "landing_from_above": {"height_A": 1.42, "nearest_neighbours_A": {"Pt": [2.51, 2.51, 2.51]}, "guest_hirshfeld_moment_muB": 1.01, "guest_bader_charge_e": 0.31, "largest_move_of_a_sheet_atom_A": 0.09, "cell_moment_muB": {"r²SCAN+rVV10": 1.0, "HSE06+rVV10": 1.0, "rev-vdW-DF2": 1.0, "RPBE": 1.0}, "highest_filled_and_lowest_empty_level_from_the_upper_vacuum_eV": {"r²SCAN+rVV10": [-6.28, -5.41], "HSE06+rVV10": [-6.7, -4.6]}}, "landing_from_below": {"height_A": -2.4, "nearest_neighbours_A": {"S": [2.2, 2.37, 2.37], "Pt": [2.67]}, "guest_hirshfeld_moment_muB": 0.83, "guest_bader_charge_e": 0.42, "sheet_bonds_opened": ["Pt–S from 2.40 to 3.13 Å"], "largest_move_of_a_sheet_atom_A": 0.43, "cell_moment_muB": {"r²SCAN+rVV10": 1.0, "HSE06+rVV10": 1.0, "rev-vdW-DF2": 1.0, "RPBE": 1.0}, "highest_filled_and_lowest_empty_level_from_the_upper_vacuum_eV": {"r²SCAN+rVV10": [-5.95, -5.44], "HSE06+rVV10": [-6.2, -5.2]}}, "top_of_the_path": {"height_A": 0.21, "nearest_neighbours_A": {"S": [2.21, 2.23], "Pt": [2.48, 2.67, 2.69]}, "guest_hirshfeld_moment_muB": 0.01, "guest_bader_charge_e": 0.37, "sheet_bonds_opened": ["Pt–S from 2.34 to 3.38 Å", "Pt–S from 2.37 to 3.09 Å", "Pt–S from 2.34 to 3.25 Å"], "sheet_bonds_made": ["Pt–Pt from 3.55 to 2.58 Å", "Pt–Pt from 3.55 to 2.68 Å"], "largest_move_of_a_sheet_atom_A": 1.42, "cell_moment_muB": {"r²SCAN+rVV10": 1.0, "HSE06+rVV10": 1.0, "rev-vdW-DF2": 1.0, "RPBE": 1.0}, "highest_filled_and_lowest_empty_level_from_the_upper_vacuum_eV": {"r²SCAN+rVV10": [-5.78, -5.31], "HSE06+rVV10": [-6.13, -5.14]}, "energy_of_bending_the_sheet_alone_eV": 4.65}, "path": {"about": "From above to below, in r²SCAN+rVV10, without the finer mesh. Energies count from the landing from above, and the images' include the smearing's entropy.", "steps": [{"minimum_eV": 0.0, "height_A": 1.42, "nearest_neighbours_A": {"Pt": [2.51, 2.51, 2.51]}}, {"hop": "climbed", "top_eV": 2.13, "images_height_A": [1.42, 1.42, 1.43, 0.79, 1.92], "images_eV": [0.0, 0.56, 2.13, 1.44, 1.37], "images_cell_moment_muB": [1.0, 1.0, 1.0, 1.0, 1.0]}, {"minimum_eV": 1.37, "height_A": 1.92, "nearest_neighbours_A": {"S": [2.25, 2.25], "Pt": [2.56]}}, {"hop": "climbed", "top_eV": 1.56, "images_height_A": [1.92, 0.89, 0.35, 0.31, 0.34, 0.75], "images_eV": [1.37, 1.52, 1.56, 1.36, 1.56, 1.43], "images_cell_moment_muB": [1.0, 1.0, 1.0, 1.0, 1.0, 1.0], "its_dips_relaxed": [{"minimum_eV": 1.33, "height_A": 0.22, "nearest_neighbours_A": {"S": [2.33, 2.34, 2.37, 2.38], "Pt": [2.58]}}]}, {"minimum_eV": 1.43, "height_A": 0.75, "nearest_neighbours_A": {"S": [2.26, 2.34, 2.37], "Pt": [2.61]}}, {"hop": "climbed", "top_eV": 2.62, "images_height_A": [0.75, 0.21, 0.04, 0.11, 0.43, 0.21, 0.14, -0.08, -0.27], "images_eV": [1.43, 1.74, 2.02, 1.54, 2.1, 2.62, 1.93, 1.65, 1.05], "images_cell_moment_muB": [1.0, 1.0, 1.0, 1.0, 1.0, 1.0, 1.0, 1.0, 1.0], "its_dips_relaxed": [{"minimum_eV": 1.43, "height_A": 0.14, "nearest_neighbours_A": {"S": [2.34, 2.34, 2.36, 2.36], "Pt": [2.44]}}]}, {"minimum_eV": 1.05, "height_A": -0.27, "nearest_neighbours_A": {"S": [2.21, 2.25, 2.35], "Pt": [2.6]}}, {"hop": "climbed", "top_eV": 2.37, "images_height_A": [-0.27, -0.27, -0.48, -1.14, -0.93, -1.27, -2.04, -2.4, -2.4], "images_eV": [1.05, 1.07, 1.44, 1.77, 2.19, 2.37, 2.15, 1.72, 1.09], "images_cell_moment_muB": [1.0, 1.0, 1.0, 1.0, 1.0, 1.0, 1.0, 1.0, 1.0]}, {"minimum_eV": 1.09, "height_A": -2.4, "nearest_neighbours_A": {"S": [2.2, 2.37, 2.37], "Pt": [2.67]}}], "crosses_this_far_from_the_axis_A": 1.9, "higher_paths_tops_eV": [3.02]}, "structures": {"about": "Cartesian positions in Å, from r²SCAN+rVV10, of the guest and of 24 of the sheet's atoms about its way.", "cell": [[14.094, 0.0, 0.0], [-7.047, 12.206, 0.0], [0.0, 0.0, 16.0]], "empty": ["Pt -1.71 0.99 -0.07", "S -1.75 -1.01 -1.29", "S -1.72 3.00 1.23", "S -3.53 2.04 -1.23", "Pt 1.75 -5.07 0.02", "Pt 0.00 -1.98 -0.07", "S 1.73 -2.99 1.23", "S 0.00 -4.08 -1.23", "Pt 1.71 0.99 -0.07", "S 3.46 -0.01 1.23", "S 1.75 -1.01 -1.29", "Pt 0.00 4.06 -0.02", "S 1.72 3.00 1.23", "S 0.00 2.02 -1.29", "Pt 3.51 -2.03 -0.02", "S 3.51 -4.07 -1.25", "S 5.28 -1.01 -1.25", "S 3.53 2.04 -1.23", "S -3.46 -0.01 1.23", "S -5.28 -1.01 -1.25", "Pt -1.75 -5.07 0.02", "Pt -3.51 -2.03 -0.02", "S -1.73 -2.99 1.23", "S -3.51 -4.07 -1.25"], "landing_from_above": ["Rh 0.00 0.00 1.40", "Pt -1.78 1.03 -0.05", "S -1.75 -1.01 -1.25", "S -1.75 3.02 1.24", "S -3.59 2.07 -1.28", "Pt 1.76 -5.08 0.01", "Pt 0.00 -2.05 -0.05", "S 1.75 -3.03 1.24", "S 0.00 -4.14 -1.28", "Pt 1.78 1.03 -0.05", "S 3.49 0.00 1.24", "S 1.75 -1.01 -1.26", "Pt 0.00 4.06 0.00", "S 1.75 3.03 1.24", "S 0.00 2.03 -1.26", "Pt 3.52 -2.03 0.00", "S 3.52 -4.07 -1.24", "S 5.28 -1.01 -1.24", "S 3.59 2.07 -1.28", "S -3.49 0.00 1.24", "S -5.28 -1.01 -1.24", "Pt -1.76 -5.08 0.01", "Pt -3.52 -2.03 0.00", "S -1.75 -3.03 1.24", "S -3.52 -4.07 -1.24"], "landing_from_below": ["Rh 0.00 -2.32 -2.31", "Pt -1.70 1.03 -0.05", "S -1.65 -1.04 -1.18", "S -1.73 3.04 1.25", "S -3.54 2.05 -1.24", "Pt 1.74 -5.07 -0.04", "Pt 0.00 -1.86 0.32", "S 1.75 -3.06 1.29", "S 0.00 -4.38 -1.54", "Pt 1.70 1.03 -0.05", "S 3.44 0.00 1.24", "S 1.65 -1.04 -1.18", "Pt 0.00 4.09 0.00", "S 1.73 3.04 1.25", "S 0.00 2.06 -1.27", "Pt 3.49 -2.04 0.00", "S 3.51 -4.06 -1.27", "S 5.26 -1.01 -1.25", "S 3.54 2.05 -1.24", "S -3.44 0.00 1.24", "S -5.26 -1.01 -1.25", "Pt -1.74 -5.07 -0.04", "Pt -3.49 -2.04 0.00", "S -1.75 -3.06 1.29", "S -3.51 -4.06 -1.27"], "top_of_the_path": ["Rh -0.02 -0.86 0.21", "Pt -1.75 1.12 -0.26", "S -1.67 -0.96 -1.28", "S -1.70 3.03 1.14", "S -3.64 2.14 -1.35", "Pt 1.91 -5.14 0.27", "Pt 0.08 -3.33 0.38", "S 2.01 -3.16 1.60", "S -0.35 -4.21 -1.62", "Pt 1.76 1.12 -0.22", "S 3.43 0.11 1.21", "S 1.69 -0.98 -1.19", "Pt 0.01 4.12 -0.09", "S 1.70 3.05 1.15", "S 0.01 2.15 -1.44", "Pt 3.47 -1.99 0.09", "S 3.50 -4.05 -1.10", "S 5.23 -0.98 -1.25", "S 3.62 2.12 -1.31", "S -3.42 0.09 1.15", "S -5.26 -0.97 -1.29", "Pt -1.87 -5.14 0.07", "Pt -3.47 -1.98 -0.03", "S -1.98 -3.12 1.43", "S -3.53 -4.04 -1.24"]}, "run_times": ["relaxation with r²SCAN+rVV10 in our DFT code (3 atoms): 8 s on 8 vCPUs (AMD EPYC).", "starting structures, relaxed by the learned potential PET-MAD-S 1.6 (47 atoms): 30 s on 4 vCPUs (AMD EPYC).", "r²SCAN+rVV10 relaxations in our DFT code, with searches for lower electronic states, 28 runs (47 to 48 atoms): 68 to 467 s each on 16 vCPUs (AMD EPYC, Intel Xeon).", "a search for resting places and paths, by the learned potential PET-MAD-S 1.6 (48 atoms): 473 s on 8 vCPUs (AMD EPYC).", "r²SCAN+rVV10 climbing elastic band in our DFT code, with a search for lower electronic states at its top, 8 runs (48 atoms): 578 to 1,729 s each on 16 vCPUs (AMD EPYC).", "single points in our DFT code, with searches for lower electronic states, by r²SCAN+rVV10, rev-vdW-DF2, RPBE, 5 runs (1 to 48 atoms): 63 to 611 s each on 16 vCPUs (AMD EPYC).", "HSE06+rVV10 single point in our DFT code, started from r²SCAN+rVV10's, with searches for lower electronic states, 5 runs (1 to 48 atoms): 21 to 41 s each on one H200.", "single points in our DFT code, with searches for lower electronic states, by r²SCAN+rVV10 (47 atoms): 146 s on 16 vCPUs (Intel Xeon).", "r²SCAN+rVV10 relaxation of the solid metal in our DFT code (1 atoms): 12 s on 8 vCPUs (AMD EPYC)."]}